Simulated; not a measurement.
{"formula": "Mg14FeCrO16", "space_group": "Pmmm", "property": "magnetic ground state among collinear orders", "method": {"name": "r²SCAN+U (U = 2.5 eV on Fe and 1 eV on Cr)", "program": "dft", "known_error": "On oxides and halides with a U in our tests, it told rightly whether a magnet has a net moment or is an antiferromagnet in 158 of 184, missed measured ordered moments by 0.3 μB on average, and gave an order to 10 of 11 that really have none. Its competing phases and elements may have used any of our builds. Put on one zero, their energies agreed within 0.13 meV per atom in nine of ten, but about one magnetic run in fifty ended in another state."}, "notes": ["The moments are spins alone, and a site's is that within a sphere whose radius is about 0.4 of its atom's shortest bond.", "A label such as O6 counts that element's sites, in the structure's order.", "In our tests on oxides, the gap in r²SCAN with a U missed measured ones by 0.5 eV on average, and was about as often too wide as too narrow.", "With a U, an order of the d orbitals can distort a crystal far more than it really does."], "caution": "Some of these results are doubtful; see the notes after them.", "structure": {"cell": {"a": 4.223, "b": 8.365, "c": 8.571}, "sites": [["Mg", "1a", 0, 0, 0], ["Mg", "1g", 0, 0.5, 0.5], ["Mg", "2o", 0.5, 0.2493, 0], ["Mg", "2p", 0.5, 0.2499, 0.5], ["Mg", "2s", 0.5, 0, 0.2505], ["Mg", "2t", 0.5, 0.5, 0.254], ["Mg", "4u", 0, 0.2507, 0.2508], ["Fe", "1c", 0, 0, 0.5], ["Cr", "1e", 0, 0.5, 0], ["O", "1b", 0.5, 0, 0], ["O", "1d", 0.5, 0, 0.5], ["O", "1f", 0.5, 0.5, 0], ["O", "1h", 0.5, 0.5, 0.5], ["O", "2m", 0, 0.2526, 0], ["O", "2n", 0, 0.2481, 0.5], ["O", "2q", 0, 0, 0.241], ["O", "2r", 0, 0.5, 0.2651], ["O", "4v", 0.5, 0.2501, 0.2498]], "relaxed_in": "r²SCAN+U (U = 2.5 eV on Fe and 1 eV on Cr)", "starting_structure": "a calculated one from the Materials Project"}, "values": {"magnetic_order": "antiferromagnetic", "kind_of_order_is_decided_in_this_method": true, "net_moment_μB_per_formula_unit": 0.0, "site_moments_μB": {"Fe": [3.41, -3.41], "Cr": [3.13, -3.13], "O6": [0.05, -0.05], "O7": [0.03, -0.03], "O8": [0.04, -0.04]}, "list_of_orders": [{"order": "the ground state's order (spins opposed in all of the Fe–Fe pairs at 4.23 Å, all of the Cr–Cr pairs at 4.23 Å and all of the Cr–Fe pairs at 5.98 Å)", "energy_meV_per_magnetic_atom": -13.0}, {"order": "spins opposed in all of the Fe–Fe pairs at 4.23 Å, all of the Cr–Cr pairs at 4.23 Å and half of the Cr–Fe pairs at 5.98 Å", "energy_meV_per_magnetic_atom": -12.3}, {"order": "spins opposed in all of the Fe–Fe pairs at 4.23 Å, all of the Cr–Cr pairs at 4.23 Å and none of the Cr–Fe pairs at 5.98 Å", "energy_meV_per_magnetic_atom": -11.6}, {"order": "Cr opposed to Fe (spins opposed in none of the Fe–Fe pairs at 4.23 Å, none of the Cr–Cr pairs at 4.23 Å and all of the Cr–Fe pairs at 5.98 Å)", "energy_meV_per_magnetic_atom": -1.5}, {"order": "parallel spins", "energy_meV_per_magnetic_atom": 0}]}, "ground_state": {"method": "r²SCAN+U", "program": "dft", "energy_above_hull_meV_per_atom": 59}, "notes_on_the_results": {"notes": ["By their coarse meshes of k-points, the list's energies can be several meV off.", "The crystal's relaxation began in space group P4/mmm with 32 atoms in the primitive cell, and didn't keep that symmetry.", "The lowest calculated mixture of competing phases rests on the fitted energy of Fe, with which that metal's compounds are usually off by 0.1 eV for each of its atoms, and seldom by over 0.3. Alloys and other metal-rich compounds of Fe are left out in r²SCAN+U, and one of them might lower the mixture.", "Spins are opposed in all of the Cr–Cr pairs at 4.22 Å and in all of the Fe–Fe pairs at 4.22 Å. The spins form alternating (102) layers, 3.0 Å apart. In the usual tetragonal axes of the undistorted crystal, they are (201) layers. The pairs that O bridges at over 140° are Cr–O–Cr at 4.22 Å (180°), all opposed; and Fe–O–Fe at 4.22 Å (180°), all opposed.", "This is the lowest state found from seven collinear starts. The list's distances and energies, per Fe or Cr atom, are from rougher runs with fewer k-points, on the structure relaxed from parallel spins. With the two compared states relaxed and with the full k-points, this state lies 13.6 meV per Fe or Cr atom below parallel spins. The list leaves out further states, from −0.7 up.", "The electrons with a U may settle in several states, and this is the lowest that a search found in this cell. The orbitals with a U have less symmetry than the starting structure, and the atoms were free to follow. A run that starts from free atoms' orbitals, with high parallel spins, ends instead in a metal. That lies 2 meV per atom above the lowest state that a search of the orbitals finds, with both on a starting guess that a learned potential had relaxed and DFT hadn't."]}}